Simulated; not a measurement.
{"material": "amorphous Ti₉₀Bi₁₀ oxide", "nominal_atomic_percent": {"Bi": 3.39, "O": 66.1, "Ti": 30.51}, "how_its_cells_were_made": "The learned potential PET-MAD-S 1.6 cooled 6 melts of about 100 atoms (starting temperature 2700 to 3500 K) at 60 to 77 K/ps, with its pressure corrected to DFT's, to 45% of their starting temperature, and then to 300 K in a few ps. VASP, in r²SCAN+rVV10 without spin, then relaxed each glass's atoms and volume at 0 K. Springs kept the hot anions from pairing. So fast a quench leaves more disorder than a real glass has, and the composition may really crystallise or unmix.", "cell": "Number 6 of 6. One cell's values scatter about the glass's.", "atoms_in_the_cell": {"Bi": 2, "O": 65, "Ti": 31}, "structure": {"method": "A learned potential's quench, last relaxed in r²SCAN+rVV10 by our DFT code.", "cubic_cell_side_angstrom": 10.405, "positions_angstrom": {"Bi": [[1.75, 9.71, 0.93], [4.39, 1.2, 7.92]], "O": [[2.22, 1.25, 5.0], [7.3, 0.81, 4.09], [8.85, 0.26, 7.93], [0.54, 5.19, 6.79], [6.65, 3.35, 4.96], [7.27, 3.16, 2.11], [5.62, 0.88, 1.13], [1.33, 7.39, 6.35], [9.39, 7.42, 5.45], [4.69, 9.04, 10.38], [8.56, 6.56, 0.93], [1.22, 6.29, 4.02], [2.29, 2.72, 2.72], [0.31, 8.02, 2.53], [5.73, 5.98, 2.24], [10.26, 1.93, 6.18], [2.14, 2.31, 7.75], [9.81, 9.87, 4.39], [6.19, 10.26, 8.83], [9.67, 3.02, 0.76], [0.12, 4.99, 1.99], [4.17, 9.05, 7.41], [3.39, 4.05, 9.28], [5.85, 6.02, 5.05], [7.51, 8.32, 9.37], [4.56, 8.03, 2.94], [0.13, 1.13, 2.09], [0.41, 3.74, 8.85], [0.41, 1.17, 9.65], [1.92, 9.4, 9.15], [7.11, 4.39, 10.06], [1.05, 9.94, 6.95], [2.65, 7.8, 1.21], [1.75, 3.83, 5.38], [8.03, 5.62, 3.66], [7.79, 1.48, 10.16], [1.67, 3.89, 0.58], [4.74, 3.3, 1.17], [0.67, 6.46, 0.12], [4.63, 2.03, 3.54], [9.14, 5.8, 8.94], [10.04, 8.07, 8.25], [3.35, 10.32, 2.54], [6.87, 8.35, 6.35], [4.42, 6.0, 0.01], [9.85, 9.4, 10.35], [8.16, 10.24, 1.63], [1.82, 9.23, 4.52], [3.59, 5.21, 6.71], [8.2, 3.12, 7.83], [8.09, 5.84, 6.72], [2.92, 1.43, 0.22], [7.59, 8.15, 3.66], [9.64, 3.14, 3.7], [4.79, 10.2, 4.93], [6.33, 1.15, 6.73], [4.38, 2.58, 5.99], [5.76, 2.35, 9.08], [3.92, 4.55, 4.36], [5.6, 6.86, 8.33], [2.82, 6.87, 8.49], [6.48, 8.23, 1.31], [3.04, 5.63, 2.24], [5.8, 4.53, 7.59], [3.47, 7.22, 4.91]], "Ti": [[4.47, 6.2, 3.7], [5.79, 1.39, 4.92], [3.64, 9.14, 4.08], [4.01, 1.48, 1.81], [5.24, 4.31, 5.86], [7.92, 3.77, 3.63], [5.98, 8.52, 7.91], [0.69, 0.45, 5.42], [4.58, 7.58, 1.05], [1.8, 2.62, 9.56], [1.29, 6.5, 1.98], [2.47, 8.43, 7.71], [9.46, 1.07, 0.64], [8.25, 9.88, 3.39], [7.47, 1.43, 8.21], [7.56, 4.7, 8.3], [7.36, 6.78, 2.25], [0.47, 7.98, 4.38], [0.79, 3.26, 6.94], [3.51, 4.54, 0.74], [9.87, 6.61, 7.11], [0.41, 3.07, 2.31], [6.43, 9.81, 0.3], [10.27, 4.84, 10.39], [9.06, 7.68, 9.91], [4.18, 5.62, 8.46], [2.13, 5.78, 5.64], [6.48, 2.85, 0.39], [7.49, 6.98, 5.32], [0.02, 10.01, 8.54], [3.03, 2.77, 4.41]]}}, "density": {"method": "The volume that VASP's r²SCAN+rVV10 gave after the learned potential's quench.", "known_error": "It was 4% from the measured density (root mean square) in 45 oxide glasses and dense films.", "g_per_cm3": 4.34}, "thermal_conductivity": {"method": "Calculated by the harmonic theory of Allen and Feldman, in r²SCAN+rVV10 without spin, by our plane-wave PAW DFT code. That relaxed the cell's atoms again at its volume, to 0.003 eV/Å, and found its force constants by perturbation theory, at 500 eV and Γ. They were interpolated to 4×4×4 wavevectors, with the long-ranged forces of the Born charges. A mode's diffusivity sums its couplings to the others by the heat flux, and we gave that sum's delta function a Gaussian's standard deviation of 1.2 meV, which is four spacings of the lower half of the modes. The modes have Bose–Einstein statistics, and the structure is frozen at every temperature. Anharmonicity, the long free paths of sound waves, any electrons' heat and a film's interfaces are left out.", "known_error": "It usually reads low, and it failed its check on films. For about 55 bulk oxide glasses at room temperature, it gave a median 0.8 of the measured value, and 0.65 to 1.1 for eight in ten. About a quarter of those were measured as diffusivities, which we multiplied by our own heat capacities. For 19 oxide and nitride films the median was 0.8 too, but that range was 0.5 to 1.6, and it predicted the changes between one laboratory's films no better than assuming none. In–Zn and In–Ga–Zn oxides read 0.45 to 0.75, and no oxide of Hf or Zr could be checked. Other temperatures are nearly unchecked, and the cold values can be much lower still, as Si₃N₄'s was at 100 K.", "at_300_k_w_per_m_k": 1.15, "along_x_y_and_z_at_300_k_w_per_m_k": [1.12, 1.14, 1.18], "by_temperature_w_per_m_k": {"100 K": 0.494, "150 K": 0.744, "200 K": 0.926, "250 K": 1.06, "300 K": 1.15, "400 K": 1.26, "500 K": 1.33, "600 K": 1.37}}, "dielectric_response": {"method": "Perturbation theory in r²SCAN+rVV10 by our DFT code, on a shifted 2×2×2 mesh, with the ions' part from the harmonic modes at Γ. One soft mode can dominate that part in a cell.", "known_error": "These weren't themselves checked against measurements. In 356 oxide cells both constants were a median 2% above those of a method in VASP, whose static constant erred by about 25% against measured oxides. That one was 1.6 to 1.8 times too high for five of nine films with much La or Zr, and only 0.4 to 0.6 of the four highest measured constants, those of Nb₂O₅, SrTa₂O₆, LaLuO₃ and a bismuth borate.", "electronic_dielectric_constant": 5.67, "static_dielectric_constant": 30.9, "mean_born_charges_e": {"Bi": 4.8, "O": -2.69, "Ti": 5.34}}, "run_times": ["r²SCAN+rVV10 relaxation, perturbation theory with a field and Allen–Feldman sums in our DFT code (98 atoms): 523 s on 16 vCPUs (AMD EPYC)."]}